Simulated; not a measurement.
{"formula": "CeWO4Cl", "space_group": "P2_1/c", "property": "relaxed structure and ground state", "method": {"name": "r²SCAN+rVV10", "program": "dft", "spin_orbit_shift_from": {"band gap": "r²SCAN+rVV10+SOC", "formation energy": "r²SCAN+rVV10+SOC"}, "in_general": "The crystal is relaxed with density functional theory in a plane-wave PAW code, using r²SCAN+rVV10, with spin. That is r²SCAN, a meta-GGA functional, with the nonlocal rVV10 term for dispersion forces. DFT starts from a learned potential's guess (PET-MAD or PET-OMat) where that lies near the starting structure, and from the starting structure too where the guess goes far. A few collinear magnetic orders are tried wherever a moment survives, and the relaxation keeps the starting symmetry unless such an order lowers it. All this is at 0 K, for perfectly ordered crystals, without zero-point energy, spin–orbit coupling or a Hubbard U."}, "notes": ["r²SCAN leaves the 4f electron of trivalent Ce at the Fermi level, which can make an insulator a metal. A partly filled 4f shell has several states in r²SCAN, and a calculation can end in one that is up to 0.1 eV per atom above the lowest."], "caution": "Some of these results are doubtful; see the notes after them.", "values": {"volume_Å3_per_atom": 15.56, "density_g_per_cm3": 6.46, "formation_energy_eV_per_atom": -2.88, "cohesive_energy_eV_per_atom": 6.52, "band_gap_eV": 0.7, "least_direct_gap_eV": 0.73, "formation_energy_with_spin_orbit_eV_per_atom": -2.874, "band_gap_with_spin_orbit_eV": 0.64, "magnetic_order": "antiferromagnetic", "net_spin_moment_μB_per_formula_unit": 0.0, "largest_atomic_spin_moment_μB": 0.94}, "structure": {"cell": {"a": 19.517, "b": 5.883, "c": 7.74, "beta": 101.37}, "sites": [["Ce", "4e", 0.104, 0.1951, 0.178], ["Ce", "4e", 0.3963, 0.696, 0.575], ["W", "4e", 0.1783, 0.7491, 0.4906], ["W", "4e", 0.3219, 0.2469, 0.8117], ["O", "4e", 0.1321, 0.02, 0.4717], ["O", "4e", 0.135, 0.0146, 0.911], ["O", "4e", 0.1717, 0.6862, 0.7168], ["O", "4e", 0.2308, 0.2458, 0.7386], ["O", "4e", 0.2694, 0.7379, 0.0097], ["O", "4e", 0.3283, 0.1857, 0.0446], ["O", "4e", 0.3662, 0.5209, 0.8384], ["O", "4e", 0.3672, 0.5134, 0.2773], ["Cl", "4e", 0.012, 0.7366, 0.6314], ["Cl", "4e", 0.4879, 0.241, 0.1176]], "relaxed_in": "r²SCAN+rVV10", "starting_structure": "a measured one from the Crystallography Open Database", "before_relaxation": {"space_group": "Pc", "cell": {"a": 19.606, "b": 5.895, "c": 7.801, "beta": 101.47}, "sites": [["Ce", "2a", 0, 0.0523, 0], ["Ce", "2a", 0.2076, 0.447, 0.8499], ["Ce", "2a", 0.5, 0.0542, 0.7458], ["Ce", "2a", 0.7077, 0.4475, 0.1028], ["W", "2a", 0.2817, 0.0029, 0.1087], ["W", "2a", 0.4254, 0.4984, 0.9294], ["W", "2a", 0.7819, 0.0014, 0.9141], ["W", "2a", 0.9262, 0.497, 0.7389], ["O", "2a", 0.2398, 0.276, 0.586], ["O", "2a", 0.2408, 0.2702, 0.1498], ["O", "2a", 0.2746, 0.0764, 0.8788], ["O", "2a", 0.335, 0.494, 0.9282], ["O", "2a", 0.3714, 0.008, 0.673], ["O", "2a", 0.4269, 0.4361, 0.705], ["O", "2a", 0.47, 0.243, 0.0193], ["O", "2a", 0.4741, 0.2338, 0.4542], ["O", "2a", 0.7403, 0.2711, 0.8424], ["O", "2a", 0.7413, 0.2776, 0.3952], ["O", "2a", 0.7705, 0.0649, 0.1379], ["O", "2a", 0.834, 0.487, 0.669], ["O", "2a", 0.8715, 0.028, 0.4291], ["O", "2a", 0.9343, 0.4565, 0.9679], ["O", "2a", 0.9731, 0.239, 0.2623], ["O", "2a", 0.9741, 0.2463, 0.7056], ["Cl", "2a", 0.0917, 0.4903, 0.0445], ["Cl", "2a", 0.1145, 0.0108, 0.8077], ["Cl", "2a", 0.5919, 0.4882, 0.7957], ["Cl", "2a", 0.615, 0.0153, 0.0579]]}}, "measured": ["The calculation began from the structure of COD 7714752 (Jiao et al., Dalton Transactions, 2023, doi:10.1039/d3dt03640e)."], "notes_on_the_results": {"notes": ["Relaxed CeWO₄Cl: space group P2_1/c, 56 atoms in the primitive cell, 15.56 Å³ per atom, 6.46 g/cm³", "The crystal began in space group Pc with 56 atoms in the primitive cell, and ended within 0.03 Å of this higher symmetry.", "Neighbours: Ce1 and Ce2 have 6 O at 2.45 to 2.59 Å and 3 Cl at 2.96 to 3.11 Å [1 more Cl at 3.75 to 3.78 Å]. W1 and W2 have 5 O (4 at 1.76 to 1.82 and 1 at 2.13 Å) [WO₅ trigonal bipyramid]. O1, O2, O7 and O8 have 1 W at 1.81 to 1.82 Å and 2 Ce at 2.45 to 2.50 Å. O3 and O6 have 2 W (1 at 1.82 and 1 at 2.13 Å) (157° apart) and 1 Ce at 2.59 Å. O4 and O5 have 1 W at 1.76 Å and 1 Ce at 2.45 to 2.46 Å. Cl1 and Cl2 have 3 Ce at 2.96 to 3.11 Å. The shortest Ce–W distance is 3.44 Å, W–W 3.87 Å and Ce–Ce 3.92 Å.", "DFT ends in this structure from the starting structure. From a learned potential's guess it ends with 2 of the 56 atoms over 0.15 Å from their places here, by up to 0.37 Å for W. That is 32 meV higher for all 56 atoms together, though on another k-mesh.", "Formation energy: −2.880 eV per atom, from fcc Ce (space group Fm-3m), bcc W (space group Im-3m), O₂ molecules and Cl₂ molecules.", "Magnetism: antiferromagnetic, with no net moment. Spins are opposed in all of the Ce2–Ce2 pairs at 3.92 Å and in all of the Ce1–Ce1 pairs at 3.92 Å. The moments within atomic spheres, whose radii are about 0.4 of each atom's shortest bond and so grow with it, are Ce2 ±0.94, Ce1 ±0.93 μB.", "This is the lowest state found from 52 collinear starts. On the structure relaxed from parallel spins, rougher runs with fewer k-points give the states these energies in meV per Ce, by the share of pairs that are opposed: half of Ce2–Ce2 at 3.93 Å, 3/4 of Ce1–Ce1 at 4.99 Å, all of Ce2–Ce2 at 4.99 Å and 7/8 of Ce1–Ce2 at 6.34 Å, −9.6; this order (all of Ce2–Ce2 at 3.93 Å, none of Ce1–Ce1 at 4.99 Å, all of Ce2–Ce2 at 4.99 Å and all of Ce1–Ce2 at 6.34 Å), −8.7; all of Ce2–Ce2 at 3.93 Å, all of Ce1–Ce1 at 4.99 Å, none of Ce2–Ce2 at 4.99 Å and all of Ce1–Ce2 at 6.34 Å, −5.7; parallel, 0. With each relaxed and with the full k-points, this state lies 6.1 meV per Ce below parallel spins. The order that is lowest in the list has no final run to set against this one, so the pattern of the opposed spins is in doubt. The list leaves out further states, from −2.7 up.", "Band gap (r²SCAN+rVV10): 0.70 eV, indirect. The least direct gap is 0.73 eV. That is in the zone of the magnetic cell, which is twice as large as the crystal's primitive cell and folds its bands.", "Band gap in r²SCAN+rVV10, with spin–orbit coupling: 0.64 eV, against 0.70 eV without it.", "Spin moments in μB with the coupling (and without it, on the same k-mesh), given without their signs, and started from the ground state's own along c: Ce 0.92 (0.94). Orbital moments aren't counted, and trivalent Ce's opposes its spin and is usually larger, so a small change in its spin doesn't show that the coupling matters little.", "In r²SCAN+rVV10 the coupling raises the formation energy by 0.006 eV per atom, to −2.874."], "on_the_method": {"caveats": ["The order that is lowest in the list has no final run to set against this one, so the pattern of the opposed spins is in doubt."]}}, "run_times": {"this_calculation": ["The learned potential PET-MAD, first guess at the structure, which DFT may not use (56 atoms): 25 s on 4 vCPUs (AMD EPYC).", "r²SCAN+rVV10 single point, 104 runs: from 4.0 min (56 atoms, 18 k-points, light settings) to 1.7 h (56 atoms, 18 k-points, spin-polarised, light settings) on 16 vCPUs, summing to 47 h.", "r²SCAN+rVV10 single point, 30 runs (spin-polarised): from 9.2 min (112 atoms, 12 k-points, light settings) to 13 h (112 atoms, 36 k-points) on 32 vCPUs, summing to 67 h.", "r²SCAN+rVV10 relaxation, with its SCF unconverged, 14 runs (spin-polarised): from 14 min (56 atoms, 12 k-points) to 4.0 h (112 atoms, 36 k-points) on 16 vCPUs, summing to 19 h.", "r²SCAN+rVV10 relaxation, 15 runs (spin-polarised): from 35 min (56 atoms, 12 k-points, 10 steps) to 11 h (56 atoms, 50 k-points, 26 steps) on 32 vCPUs, summing to 72 h.", "r²SCAN+rVV10 single point, with its SCF unconverged, 19 runs (spin-polarised): from 18 min (56 atoms, 12 k-points) to 6.7 h (112 atoms, 30 k-points) on 16 vCPUs, summing to 21 h.", "r²SCAN+rVV10 single point, with its SCF unconverged, 2 runs (112 atoms, 36 k-points, spin-polarised): 91 min to 3.2 h each on 32 vCPUs.", "r²SCAN+rVV10 single point, out of memory, 2 runs (112 atoms, spin-polarised): 2 s (32 k-points) and 7 s (36 k-points) on 32 vCPUs (AMD EPYC).", "r²SCAN+rVV10 single point with band energies, 3 runs (112 atoms, 30 k-points, spin-polarised): from 29 min to 41 min (both of those: bands at 24 k-points) on 32 vCPUs, summing to 1.7 h.", "r²SCAN+rVV10 single point with band energies, with its SCF unconverged, 2 runs (112 atoms, 30 k-points, bands at 24 k-points, spin-polarised): 37 to 84 min each on 16 vCPUs (Intel Xeon).", "r²SCAN+rVV10+SOC single point with band energies, with its SCF unconverged (112 atoms, 18 k-points, bands at 14 k-points): 7.0 h on 32 vCPUs (AMD EPYC).", "r²SCAN+rVV10+SOC single point with band energies (112 atoms, 18 k-points, bands at 14 k-points): 13 h on 32 vCPUs (AMD EPYC).", "Together these used 6743 vCPU-hours."]}}